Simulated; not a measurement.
{"formula": "Sc3RuPt2Ge3", "space_group": "Amm2", "property": "optical response and colour of a metal", "method": {"name": "r²SCAN", "program": "dft", "known_error": "In our tests on 21 metals, its reflectance near 633 nm missed the measured one by 4 percentage points in the median, but by 19 to 28 in copper, TiN and AuAl₂, and in an earlier test by 38 in VN."}, "notes": ["The spectrum is that of independent particles, without local fields or spin–orbit coupling. The free electrons' damping isn't calculated, but taken as 0.1 eV. The transitions between bands are smeared by 0.1 eV, and their lifetimes, which would smooth peaks and dips, are left out.", "A reflectance is a flat surface's at normal incidence, and the colour is that of its mirror reflection in daylight. They and ε are means over polarisations. The film is free-standing and has that mean ε, and the sunlight is AM1.5G. The sphere is far smaller than the wavelength, and a value for a range is a mean over photon energy.", "The lowest plasmon is taken as the first energy at which ε₁ rises through zero with an ε₂ under 2, or under 5 if that zero is sharp. The strongest peak of energy loss can lie far higher. Over 8 eV ε₁ often grazes zero, so the plasmon can be many eV wide, and another zero could have counted. Its energy hasn't been tested against measurement."], "values": {"unscreened_plasma_energy_of_free_electrons_eV": 3.7, "least_unscreened_plasma_energy_over_polarisations_eV": 1.81, "polarisation_of_plasmon_and_onset": "along a", "lowest_plasmon_eV": 16.87, "interband_onset_eV": null, "reflectance_percent": {"450 nm": 46, "550 nm": 44, "633 nm": 46, "650 nm": 47}, "permittivity_at_633_nm": {"ε1": 6.6, "ε2": 15}, "interband_ε2": {"0.5 eV": 32, "0.75 eV": 26, "1 eV": 22, "1.25 eV": 19, "1.5 eV": 16, "2 eV": 15, "3 eV": 15, "5 eV": 10}, "colour_CIELAB": {"L*": 73, "a*": 2, "b*": -1, "C*": 2}, "sunlight_absorbed_by_an_opaque_piece_percent": 48, "daylight_through_a_10_nm_film_percent": 28, "width_of_hyperbolic_range_eV": 0.08, "absorption_of_a_small_sphere_in_water_um2_per_um3": {"400 to 700 nm": 14, "700 to 1350 nm": 5.8}, "mean_interband_ε2_from_800_to_2500_nm": 22}, "structure": {"cell": {"a": 3.927, "b": 11.503, "c": 6.674}, "sites": [["Sc", "2a", 0, 0, 0], ["Sc", "4d", 0, 0.2101, 0.3645], ["Ru", "2b", 0.5, 0, 0.3358], ["Pt", "4e", 0.5, 0.1246, 0.7016], ["Ge", "2a", 0, 0, 0.568], ["Ge", "4e", 0.5, 0.1641, 0.0803]], "relaxed_in": "r²SCAN", "starting_structure": "a calculated one from the Open Quantum Materials Database"}, "ground_state": {"method": "r²SCAN", "program": "dft", "energy_above_hull_meV_per_atom": 23, "magnetic_order": "none"}, "notes_on_the_results": {"notes": ["The free electrons' plasma energy is 3.70 eV (5.7 along a, 2.3 along b and 1.8 along c). The plasmon is given for light polarised along a, where the crystal conducts best. That polarisation's ε₁ first rises through zero at 2.17 eV, but with an ε₂ of 9.3 that is too damped to count as a plasmon. The lowest zero that is sharp, or has little loss, is the plasmon at 16.87 eV.", "For light polarised along a, the ε₂ of the transitions between bands is already over 1 at 0.3 eV, the lowest energy that is looked at, so no onset is given. A clear window, in which it stays under 1 just above the plasmon, is looked for only where the plasmon lies under 5 eV.", "At 633 nm, by axis, ε is −2.0 + 10i along a, 11 + 15i along b and 11 + 20i along c. Depending on the polarisation, it reflects 47% along a, 43% along b and 49% along c, a contrast of 5 points by the unrounded values.", "The absorption of a small sphere of it in water has no strong, clear peak between 0.5 and 5 eV, but rises to 43 μm² per μm³ by 5 eV. The sphere's plasmon needs ε₁ near −3.5 and a small ε₂.", "From 0.90 eV to 0.98 eV the crystal is hyperbolic: ε₁ is negative for one polarisation and positive for another, and in both larger in size than ε₂. The loss matters least at 0.93 eV, where ε is −34 + 30i along a, 7.6 + 27i along b and 20 + 20i along c. Its lower end is set by the positive ε₁, and just beyond it ε is 19 + 19i along c. Its upper end is set by the positive ε₁, and just beyond it ε is 21 + 21i along c."]}, "run_times": {"this_property": ["r²SCAN single point with independent-particle optics (9 atoms, 384 k-points, 96-point k-mesh for the optics, 142 bands, k·p interpolation between the k-points): 99 s on 4 vCPUs (AMD EPYC)."]}}